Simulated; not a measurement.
{"formula": "Rb2NaMn3F12", "space_group": "P-1", "property": "band gap", "method": {"name": "HSE06, without phonons or spin–orbit coupling", "program": "dft", "known_error": "In our tests on 44 magnetic insulators of 3d metals, HSE06 missed the measured gap, mostly an edge of absorption, by 0.7 eV on average, and was usually too wide."}, "notes": ["The least direct gap is taken within one spin.", "Excitations within a partly filled d shell can absorb light far below this gap.", "Coordinates of k are in the reciprocal axes of the conventional cell.", "The remaining notes are on the crystal's structure and ground state.", "r²SCAN+U can choose the wrong magnetic order, or give one to a crystal that really has none."], "caution": "The crystal's structure or ground state is in some doubt; see the notes after the results.", "structure": {"cell": {"a": 7.113, "b": 7.503, "c": 10.136, "alpha": 90.03, "beta": 94.07, "gamma": 90.89}, "sites": [["Rb", "2i", 0.0155, 0.2529, 0.3931], ["Rb", "2i", 0.4721, 0.2699, 0.1389], ["Na", "2i", 0.2108, 0.7697, 0.2544], ["Mn", "1a", 0, 0, 0], ["Mn", "1c", 0, 0.5, 0], ["Mn", "1f", 0.5, 0, 0.5], ["Mn", "1h", 0.5, 0.5, 0.5], ["Mn", "2i", 0.3119, 0.2535, 0.7844], ["F", "2i", 0.0875, 0.7684, 0.0176], ["F", "2i", 0.0887, 0.2201, 0.6871], ["F", "2i", 0.1163, 0.4659, 0.1648], ["F", "2i", 0.1294, 0.0531, 0.1594], ["F", "2i", 0.2253, 0.4459, 0.9227], ["F", "2i", 0.2536, 0.0691, 0.902], ["F", "2i", 0.2494, 0.9504, 0.4608], ["F", "2i", 0.2713, 0.5723, 0.4274], ["F", "2i", 0.3663, 0.4491, 0.6758], ["F", "2i", 0.4554, 0.0595, 0.6748], ["F", "2i", 0.4434, 0.2675, 0.4338], ["F", "2i", 0.4569, 0.7134, 0.1282]], "relaxed_in": "r²SCAN+U (U = 1.7 eV on Mn)", "starting_structure": "a calculated one from the Materials Project"}, "values": {"band_gap_eV": 3.63, "gap_type": "indirect, but nearly direct", "valence_top_at": "Γ", "conduction_bottom_at": "zone-boundary point k = (0, 0, 0.5)", "least_direct_gap_eV": 3.65, "least_direct_gap_at": "Γ", "sizes_of_the_largest_moments_within_atomic_spheres_μB": {"Mn": 3.29}}, "ground_state": {"method": "r²SCAN+U", "program": "dft", "energy_above_hull_meV_per_atom": 0, "band_gap_eV": 1.92, "magnetic_order": "ferromagnetic", "kind_of_order_is_decided_in_this_method": false}, "notes_on_the_results": {"notes": ["Both edges belong to the majority spin.", "The remaining notes are on the crystal's structure and ground state.", "The magnetic order is undecided, since the lowest states are too close to rank with confidence."]}, "run_times": {"this_property": ["HSE06 single point with band energies (36 atoms, 18 k-points, bands at 6 k-points, spin-polarised): 51 s on 32 vCPUs (AMD EPYC)."]}}